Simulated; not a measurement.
{"formula": "ZnAl2O4", "space_group": "Fd-3m", "property": "the electronic and static permittivities, Born charges and optical vibrations at Γ", "method": {"name": "a repeat of the dielectric response, starting from the crystal as relaxed in r²SCAN", "program": "VASP 6.6.1", "run_in": "r²SCAN", "the_first_calculation_was_run_in": "r²SCAN", "as_run": ["VASP calculated the response to a field from finite fields, and the vibrations at Γ from displacements in r²SCAN, for the crystal as our DFT code relaxed it."], "by_quantity": ["birefringence: r²SCAN, of the electrons alone, at long wavelengths; in size", "refractive index: r²SCAN, of the electrons alone, at long wavelengths"], "the_first_calculation_in_general": "Perturbation theory gives the electronic permittivity and, except in most magnets, the Born charges. Where it can't take the ground state's functional, another stands in. Harmonic vibrations give the ions' part. Against measurements, r²SCAN's electronic permittivity was typically 5% off (HSE06's 2%), at worst 31% high or 66% low, and the top frequency 3%. Across 120 crystals, r²SCAN's static permittivity was typically 4% off below 20, and 21% above. Our DFT code gives the electrons' response and force constants. A repeat uses VASP. Our own scripts take slopes where runs give only forces or Berry phases, impose symmetry and sum rules, find the modes, and apply Gonze and Lee's formulas.", "caveats": ["VASP's response to a field is on a fixed k-mesh, and unlike our DFT code's has no test of its own error."]}, "notes": ["VASP calculated the response to a field from finite fields, and the vibrations at Γ from displacements in r²SCAN, for the crystal as our DFT code relaxed it.", "VASP's response to a field is on a fixed k-mesh, and unlike our DFT code's has no test of its own error. We set its finite fields up to 2.5 times as strong as those from which VASP warns of tunnelling."], "structure": {"origin_choice": 2, "cell": {"a": 8.079}, "sites": [["Zn", "8a", 0.125, 0.125, 0.125], ["Al", "16d", 0.5, 0.5, 0.5], ["O", "32e", 0.2641, 0.2641, 0.2641]], "relaxed_in": "r²SCAN", "starting_structure": "a measured one from the Crystallography Open Database"}, "values": {"electronic_permittivity": 3.2, "static_permittivity": 8.4, "refractive_index": 1.789, "birefringence": 0, "lowest_optical_vibration_at_Γ_in_cm⁻¹": 194, "highest_vibration_at_Γ_without_the_longitudinal_shift_in_cm⁻¹": 781, "highest_vibration_at_Γ_with_the_longitudinal_shift_in_cm⁻¹": 832}, "notes_on_the_results": {"notes": ["Electronic permittivity ε∞, with the ions held: 3.20. Well below the gap and above the vibrations, the mean gives a refractive index of 1.789.", "Born charges in e, as means over directions: Zn +2.09, Al +2.89, O −1.97 (principal values −2.22, −1.84 and −1.84).", "Static permittivity, with the ions free and the cell held: 8.44. Of the 5.24 that the ions add to the mean, 3.21 comes from the vibration at 486 cm⁻¹ (kinetic energy 62% Al and 35% O), 0.80 from that at 221 cm⁻¹ (55% Zn, 22% O and 22% Al) and 0.68 from that at 551 cm⁻¹ (49% O and 46% Al). The polar vibrations' mean frequency, weighted by what each adds and taken over inverse squares, is 396 cm⁻¹.", "Optical vibrations at Γ, without the longitudinal shift, in cm⁻¹: 194 (×3), 221* (×3), 258 (×3), 363 (×3), 398 (×2), 424 (×2), 473 (×3), 486* (×3), 511 (×3), 551* (×3), 606 (×2), 661* (×3), 663 (×3), 670, 775, 781. Those marked * are infrared-active. The lowest one's kinetic energy is 94% Zn, and the highest one's 100% O. With the field that a long polar wave brings, the highest frequency in any direction is 832 cm⁻¹, and that vibration's kinetic energy is 56% O and 42% Al."]}, "run_times": {"this_calculation": ["VASP, r²SCAN finite-field permittivity and Born charges with their ground state (14 atoms, 4×4×4 k-mesh): 21 min on 16 vCPUs (AMD EPYC).", "VASP, r²SCAN forces in one displaced cell for Γ phonons, 6 runs (14 atoms, 4×4×4 k-mesh): 55 to 79 s each on 16 vCPUs (AMD EPYC), summing to 6.6 min.", "Together these used 7.3 vCPU-hours."]}}